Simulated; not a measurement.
{"film": "amorphous In–Ga–Zn oxide (In:Ga:Zn = 5:1:6)", "defect": "one added H", "method": "Plane-wave PAW DFT in VASP 6.6.1, with the potentials In_d, Ga_d_GW, Zn, O and H, at 450 eV, in a periodic amorphous cell of about 72 metal atoms, made self-consistent at the one k-point (¼, ¼, ¼). Each run begins with a rough one in PBEsol, which in a charged cell gives a BRMIX warning, as it starts from neutral atoms. Every run is a single point at a structure that r²SCAN relaxed in our DFT code, in a cell that a learned potential had quenched. A defect's structure is a minimum from a search about one site. It needn't be the lowest there, nor its charge the stable one. The cell has one defect for about 100 O, and a uniform background cancels any charge. Its O are matched to the perfect film's by the least movement, which also names any vacant site, and a distance from the defect is from the nearest of that site and its H. r²SCAN and LAK are meta-GGAs, and HSE06 is a screened hybrid. A quadrupole coupling, as NMR sees it, is C_Q = eQV_zz/h, where V_zz is the largest principal value in size of the electric field gradient at the nucleus, with the atoms at rest and no spin. η is that tensor's asymmetry, from 0 to 1, and near 1 the sign of C_Q means little. Q is 2.85783 for ²H, −25.58 for ¹⁷O, 772 for ¹¹⁵In, 107 for ⁷¹Ga and 122 for ⁶⁷Zn, in mb (Pyykkö, Mol. Phys. 116, 1328, 2018), the last good to 8%. The cores are frozen, so their polarisation is left out. The atoms described are any H, any hydroxyl's O, the nearest metal to any H on metal and, where electrons are trapped, the nearby metal or pair of metals whose spheres gain most s electrons in r²SCAN. Beside an H, those must also match the metals that hold the electrons in our DFT code. If that leaves no O or no metal, the most changed one is added, which is that within 4 Å whose 1s level the defect moves most, up or down. In, Ga and Zn count as bonded to O within 2.65, 2.35 and 2.5 Å, and to H within 2.45, 2.2 and 2.25, and H to O within 1.3.", "film's_making": "The film is modelled by 7 cubic, periodic and stoichiometric cells of 162 atoms, with no surface and no hydrogen of their own. A learned potential cooled each from a melt, at 10 K/ps from 1,900 to 700 K, at no pressure. 1 more of this film's cells was dropped for beginning to crystallise. r²SCAN relaxed the cells to zero pressure, though a cube keeps a shear stress of about 1 GPa, and aged them: it put a vacancy (neutral, and +2) or a proton at each O, or a hydride beside each metal atom, relaxed, undid that and relaxed again, and kept any form that was over 0.04 eV lower with no O–O or metal–metal bond. A wider search can still find lower ones. A sputtered or ALD film isn't made so, and its structure may differ.", "known_errors": "Against PySCF's r²SCAN with all electrons in 11 small molecules, the gradients at In, Ga and Zn were on average 10 to 12% too small with the usual potentials, and 2 to 4% with semicore ones, which free the next s and p shells. With either they were about 4% too small at O, and 3% too large at H. In four cells of amorphous InGaZnO₄, semicore potentials raised In's by 10%, Ga's by 9% and Zn's by 4%. No value here is corrected for that. In five defects' cells with the usual potentials, a cutoff of 600 eV or four k-points moved an element's in r²SCAN by under 1% on average. No larger cell was tried, and no second code has repeated a film.", "lab_check": "Against seven measured couplings of Zn, Ga and O in crystalline oxides and hydroxides, r²SCAN's median miss was 20%, which misses our bar of 15%, LAK's 20% and HSE06's 18%. r²SCAN's were 20 to 26% too small at three Ga, 43% at the one Zn, and up to 17% too large at three O. With semicore potentials, which we tried afterwards, its median miss was 18%. We found none at In or H, or in a film.", "series": "Quadrupole couplings: added H atoms in amorphous In–Ga–Zn oxide (In:Ga:Zn = 5:1:6)", "cell": {"name": "cell 7, site 100", "atoms_with_no_defect": "In30 Ga6 Zn36 O90", "side_Å": 12.73, "film's_density_g/cm³": 6.14}, "charge": "+1", "hydrogen_is": "a hydroxyl", "atoms_within_4_Å_of_the_defect_or_described_below,_by_their_numbers_in_this_cell,_xyz_in_Å": "H 162: 0.00 0.00 0.00; O 112: 0.36 -0.59 -0.75; O 105: -0.66 0.91 1.02; Zn 59: -0.04 -2.18 0.48; In 0: -0.76 2.28 -0.54; Zn 62: 1.03 1.22 1.93; In 23: 2.29 0.41 -1.02; O 78: 2.31 -0.30 1.13; O 147: -2.00 -1.66 -0.15; In 14: -1.46 -0.80 -2.01; O 73: 1.27 2.30 -0.99; In 11: -2.16 -0.47 1.75; O 156: -0.35 -1.72 2.31; O 100: -1.18 1.27 -2.48; O 123: -0.24 -2.44 -2.63; O 138: 1.49 -3.35 0.18; O 81: 1.84 0.24 -3.17; In 22: 1.98 -1.37 3.02; Zn 36: 1.67 -1.70 -3.05; O 129: 3.33 -1.37 -1.57; O 108: 1.04 0.50 3.79; O 95: 2.00 2.90 1.88", "nuclei": [{"nucleus": "²H of atom 162", "is": "a hydroxyl's H", "neighbours_(and_how_many_O_each_metal_has)": "nearest O at 1.020 and 1.52 Å; its O has Zn at 2.05 Å (4 O), In at 2.18 Å (6 O), In at 2.22 Å (5 O)", "C_Q_MHz": {"r²SCAN": 0.142, "LAK": 0.136, "HSE06": 0.143}, "η": {"r²SCAN": 0.07, "LAK": 0.08, "HSE06": 0.07}}, {"nucleus": "¹⁷O of atom 112", "is": "a hydroxyl's O", "neighbours_(and_how_many_O_each_metal_has)": "Zn at 2.05 Å (4 O), In at 2.18 Å (6 O), In at 2.22 Å (5 O); H at 1.020 Å", "from_the_defect_Å": 1.02, "in_the_perfect_film": "Zn at 1.92 Å (4 O), In at 2.12 Å (6 O), Zn at 2.16 Å (5 O), In at 2.16 Å (5 O)", "moved_from_there_Å": 0.51, "in_the_perfect_film_in_r²SCAN": {"C_Q_MHz": 2.46, "η": 0.35}, "C_Q_MHz": {"r²SCAN": -3.24, "LAK": -3.67, "HSE06": -3.18}, "η": {"r²SCAN": 0.43, "LAK": 0.34, "HSE06": 0.48}}, {"nucleus": "⁶⁷Zn of atom 59", "is": "the most changed metal within 4 Å", "neighbours": "O at 1.92, 1.95, 2.05 and 2.12 Å; nearest metal Zn at 2.80 Å", "from_the_defect_Å": 2.23, "in_the_perfect_film": "O at 1.92, 1.92, 2.05 and 2.25 Å; nearest metal Zn at 2.98 Å", "moved_from_there_Å": 0.68, "in_the_perfect_film_in_r²SCAN": {"C_Q_MHz": -32.3, "η": 0.77}, "C_Q_MHz": {"r²SCAN": 28.7, "LAK": 29.4, "HSE06": 29.2}, "η": {"r²SCAN": 0.38, "LAK": 0.38, "HSE06": 0.41}}], "other_atoms_within_4_Å": {"columns": "the atom (and its neighbours), its distance from the defect in Å, C_Q in MHz in the perfect film in r²SCAN, the same here in r²SCAN, LAK and HSE06, and η here in r²SCAN", "rows": ["O 105 (In2Zn) 1.52 5.31 3.95 3.62 4.18 0.25", "In 0 (5 O) 2.46 180 -160 -160 -166 0.38", "Zn 62 (4 O) 2.50 19.1 18.1 18.4 18.6 0.64", "In 23 (6 O) 2.54 225 153 152 161 0.52", "O 78 (In2Zn3, was In2Zn4) 2.59 2.09 2.97 2.86 3.08 0.43", "O 147 (In2Zn2, was In2Zn) 2.60 4.12 -2.39 -2.18 -2.52 0.32", "In 14 (5 O) 2.61 -143 -178 -176 -190 0.91", "O 73 (In3Zn) 2.81 1.64 1.58 1.44 1.72 0.67", "In 11 (6 O) 2.82 -121 -121 -118 -128 0.45", "O 156 (In2Zn2) 2.90 3.58 2.13 1.94 2.30 0.78", "O 100 (In2Zn, was In3Zn) 3.02 3.11 3.14 2.96 3.31 0.47", "O 123 (In2Zn2) 3.60 2.67 3.28 3.14 3.43 0.26", "O 138 (InZn3) 3.67 2.33 -2.10 -2.04 -2.14 0.57", "O 81 (InZn3) 3.67 2.10 1.71 1.64 1.74 0.39", "In 22 (7 O) 3.86 135 133 133 140 0.78", "Zn 36 (5 O) 3.87 19.5 -19.7 -20.1 -20.2 0.92", "O 129 (InZn3, was InZn2) 3.93 3.68 -3.11 -3.01 -3.19 0.45", "O 108 (In3Zn) 3.96 2.14 1.92 1.80 2.07 0.28", "O 95 (InZn2) 3.99 -3.35 -3.43 -3.23 -3.62 0.73"]}, "run_times": ["r²SCAN ground state, with core levels and field gradients, in VASP, 2 runs (162 to 163 atoms): 485 to 623 s each on 16 vCPUs (AMD EPYC, Intel Xeon).", "LAK ground state, with core levels and field gradients, in VASP (163 atoms): 732 s on 16 vCPUs (AMD EPYC).", "HSE06 ground state, with core levels and field gradients, in VASP (163 atoms): 3,172 s on 16 vCPUs (AMD EPYC)."]}